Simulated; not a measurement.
{"film": "Cu", "face": "Cu(111)", "precursor": "Cu(P(CH3)3)(acac)", "co_reactants": ["(CH3)3CNH2"], "abbreviations": {"Hacac": "acetylacetone (enol), C5H8O2", "acac": "acetylacetonate, C5H7O2"}, "about": "A calculated cycle of thermal atomic layer deposition (ALD), in growth on one face of the film itself, so it says nothing of nucleation on another material. Its values are calculated, and use a measurement only where they say so. The precursor and the process may never have been tried, and volatility wasn't calculated. * marks an adsorbed species, (g) a gas and (s) a solid. Formulas show which atoms are joined, and no multiple bonds.", "caveat": "In rev-vdW-DF2's tests of this slab with Cl, CO and an adatom, a finer k-mesh than the energies' moved an energy of adsorption by up to 0.02 eV (1.4%), a wider cell (where the site was the same) by 0.03 eV (2.2%), and more held layers by 0.04 eV (3.0%), where the percentages are of those energies' mean size.", "series": ["Thermal ALD on Cu(111) with (CH3)3CNH2, in which the metal's precursor changes", "Thermal ALD on Cu(111) from Cu(P(CH3)3)(acac), in which the co-reactant changes", "Thermal ALD from Cu(P(CH3)3)(acac) and (CH3)3CNH2, in which the film or its face changes"], "conditions": "Cu(P(CH3)3)(acac) at 10 Pa for 2 s, then (CH3)3CNH2 at 100 Pa for 10 s, each followed by 5 s in vacuum.", "method": {"slab": "The slab was cut from the crystal at rev-vdW-DF2's lattice (a = 3.608 Å), and is 6.2 Å thick, with its lowest 50% of atoms held.", "dft": "Plane-wave PAW DFT in our DFT code. Each adsorbed fragment and each step was calculated alone on a slab about 11 to 14 Å wide. Learned potentials proposed poses and paths, and rev-vdW-DF2 gave the structures and the adsorbates' harmonic vibrations. r²SCAN+rVV10, optB88-vdW and RPBE are single points on those. optB88-vdW is close kin to rev-vdW-DF2, so their agreement shows little. RPBE has no dispersion, and can leave a molecule unbound on those structures, which acts as a false barrier to its landing, so its kinetics means little for bulky precursors.", "network": "The steps were listed by rule: the loss of each ligand, the scissions of small fragments, chosen transfers of H and of ligands, and the ways to volatile products. A step outside that list may be faster. A metal complex or silane that any of our cycles doses is taken only in the pose in which it lands, even where a step makes it on the face. Some have a form that is lower by 0.2 to about 2 eV, so such a step can be far too slow. A larger ligand breaks down only by the one or two routes that a rough search with the learned potential PET-MAD found easiest, and takes H in one order. That choice matters: for one Ru precursor, adding other cycles' carbon fragments cut the growth 7 to 600 times, and the precursor's own deposition thousands of times.", "rates": "Harmonic transition-state theory, on the adsorbates' own modes less a saddle's lowest, with those under 50 cm⁻¹ raised to that, and ideal gases with their full entropy. There's no tunnelling, and equivalent paths count once. Diffusion and a molecule's landing in its adsorbed state are assumed to have no barrier. An atom joins or leaves a solid, with no barrier, as a bare adatom. On a flat face a lone one usually lies well above the solid, so the last ligand may leave more easily at a real step or island. A metal atom can also do so with one of the face's O, as at a kink, and in a further run with one halogen. Either can give etching, which may or may not be real. Where DFT's layers of a compound film's own elements, or of Al or Zn, gather into islands, atoms also pass straight between those and the solids, which can speed etching as well as growth, though a step's values are a lone adatom's. Other atoms first have to leave theirs.", "simulation": "Our own mean-field rate equations, with 15 sites a nm² and nothing fitted to measurements, ran from the clean face for up to 100 cycles. Residues can go on building up for thousands, so even a growth that isn't marked as still changing may later fall, or stop. By-products never return, one with a metal, Si or B but no C or H leaves no faster than its vapour pressure in that functional allows (where it isn't also a reactant, and the calculated solids and 100 Pa of O2 can make it up; RPBE's is often many powers of ten above the others', and can give false etching), and the face keeps its structure. In a cycle, residues stay on top and block the face, and a solid that their chemical potentials favour is only noted. The precursor was also run by itself, on the steps that all its cycles on this face share, and once more with its metal's carbides, nitrides, oxides and phosphides free to grow and one atomic layer of the film within reach. Any carbon of its own can also become graphite, with no barrier, in a third such run, and in no other. In those three its own O, and its N except on a nitride, are crowded as its other fragments are. No other solid has a surface of its own, so the model can miss the growth of an oxide that ends a real window. The cycles ended sooner only where they repeated exactly, or were very slow to integrate. Any others are marked as still changing if their deposit varied by over 5% plus 0.005 atoms a nm² in the last 30, unless they swing. A swing's mean can depend on the time steps. Bare foreign adatoms that are under 1e-20 a site name no solid, unless the face also holds islands of them, or bare carbon chains.", "crowding": "A fragment's binding weakens as in DFT's layers of it, or of one with the same two or more atoms other than H, and steeply beyond the densest, which a small cell can make too sharp for a large ligand. Any other, and NH3, is raised by the layer's spreading pressure times its van der Waals footprint, and if it's volatile by at most its binding. Any attraction in DFT's layers is left out, unless single atoms gather into islands. A gas with a calculated vapour pressure counts as volatile above 1e-4 Pa, a sharp switch that can itself start or stop the growth. Only this cycle's own layers lend their curves, so another cycle on this face may crowd the same fragment differently. A molecule that may lie on top of the layer takes almost no room, so one that evaporates slowly can pile up past a layer. A metal complex's saddle is raised as its reactants are, and any other by the mean of its two sides. There are no hydrogen bonds between unlike species, so NH3 and H2O are hindered too much. In 5678 of our rev-vdW-DF2 calculations of a fragment or a saddle in a layer of another, made after this rule was chosen, the mean rise was 0.52 eV, and 0.80 eV by this rule, whose mean error was 0.50 eV (77% of the rises' mean size). 40% of those layers were of O, CO, Cl or F, and 75% on pure metals. A full layer can jam, since a step's products need their whole size in it, which can give a false lack of growth. Growth can be very sensitive to those sizes: making one residue 7% smaller cut one cycle's a hundredfold, and giving fragments that differ only in H their own sizes, in place of one, moved some onsets by over 200 K, in several functionals alike. The model also assumes that H crowds only H, that bare metal atoms crowd only each other, that a co-reactant's own O, N, halogen, Si, B, Al or Zn species crowd only each other (but for O beside a halide or oxide precursor), and that all the rest crowd each other. In DFT's layers those groups do crowd each other. The assumption stands in for a real layer's defects and for reactions on top of it, so the groups' amounts can add up to more than a real face holds. One further run has a single group. Where a layer was calculated in two cells, and its lone fragment binds more strongly in the wider one than in the narrower, that gain is left out, as is any smaller repulsion."}, "checks_against_measurements": ["This model missed our pass mark against published processes (70% of each outcome right, and temperatures within 50 K, better than guessing their median and 75% in order). So did an earlier version, whose cases guided its changes. It ran at its own doses, on flat faces, and is fitted to no case, but wasn't built blind to any. Growth counted, self-limited or not, at any temperature that the paper tried, unless one foreign solid stayed favoured. The figures are rev-vdW-DF2's. Its new cases are too few for a pass. Of 6 processes that grew the metal, it grew it in 3, but all of those are just old cases with one more dose. In 6 that grew an oxide or a nitride, it grew no metal, but nothing else either. For 7 precursors, its temperatures of decomposition were a mean 219 K from the published ones (42% of the absolute temperature; +162 K with its sign), or 120 K (23%; +40 K) if their carbon can become graphite, against 85 K for guessing their median. Many of the published ones are only upper bounds, and one is disputed. On the old cases, which are no test of the changes, it grew the metal in 19 of the 24 that did (RPBE in 4, and rev-vdW-DF2 in 2 if every adsorbate crowds every other), and wrongly in 3 of the 11 that didn't. It was off by 78 K (16%; +58 K) in 18 lowest reported temperatures of growth, against 47 K for guessing, and by 267 K (50%; +255 K) in 8 of decomposition, or 126 K (24%; +37 K) with graphite, against 86 K. Temperatures outside 50 to 650 °C count as those ends, and without graphite 9 of the 15 precursors didn't decompose below 650 °C. Most of the processes that grew the metal burn the ligands of Ru, Rh or Ir, and none confirms the model's growth from a chloride, or of a silicide or an aluminide.", "The model also missed our pass mark on published processes for Co, Cu, Ni, Pt, W and four nitrides, with no silicide or aluminide among them. They were listed beforehand, but the model was then changed after runs on closely related cycles, and a few weren't calculated. In rev-vdW-DF2 it grew the metal in 13 of 15 that did (7 if every adsorbate crowds every other, and 4 in RPBE), though two of those were only a Cu precursor's own decomposition. The count stayed at 13 until more of nitrogen's steps were added, which made it 14, but that came after these results had been seen, so the gain is no test. It grew the metal in just 2 of 12 more that had been set aside as poorer tests. It grew a conducting nitride in 2 of 10 that did, and only from 450 °C. Of 28 that gave an oxide, another nitride or nothing, it wrongly grew the conductor in 11 (4 with that crowding), and nothing in 14. With O₂ or O₃ as the only co-reactant, all 12 processes of Co, Cu, Ni and W really gave oxides, but it gave the metal in 7. It was off by a mean 122 K (23% of the absolute temperature; +89 K with its sign) in 11 lowest reported temperatures of growth, most of all on the nitrides, against 79 K for guessing their median. In 11 temperatures of decomposition, many only bounds and none on Cu or Ni, it was off by 264 K (51%; +264 K), or 135 K (26%; +84 K) with graphite, against 66 K. Those figures count as 650 °C the 2 that didn't grow below that, and the 7 that didn't decompose (1 with graphite).", "Against the tabulated enthalpies of 26 whole reactions of 12 precursors (halides, carbonyls and RuO₄), for each molecule of precursor, the mean absolute error was 1.57 eV (47% of the mean size) in rev-vdW-DF2, 1.59 (47%) in r²SCAN+rVV10, 1.94 (57%) in optB88-vdW and 1.76 (52%) in RPBE. Every one was too far uphill in every method, so the methods' spread doesn't show this error. VASP repeated three of them in all but RPBE, and was a further 0.05 to 0.36 eV uphill (2% to 13% of the error). In rev-vdW-DF2, 93 differences between them of over 0.3 eV (5.1 on average) were 15% off, and 95% had the right sign. So rev-vdW-DF2 missed our pass mark (0.5 eV and 15%). For 3 that burn two precursors' ligands, the mean absolute error was 5.53 eV (8.9% of the mean size) in rev-vdW-DF2, 4.46 (7.1%) in r²SCAN+rVV10, 5.67 (9.1%) in optB88-vdW and 4.88 (7.8%) in RPBE. So rev-vdW-DF2 missed our pass mark (the same).", "Against 15 barriers of small molecules on Ru, Rh, Ir and NiAl, derived from measurements (three are those of functionals that match molecular beams, one of them RPBE), the mean absolute error was 0.41 eV (46% of the mean size) in rev-vdW-DF2, 0.50 (55%) in r²SCAN+rVV10, 0.35 (39%) in optB88-vdW and 0.16 (18%) in RPBE. On average rev-vdW-DF2 put the 7 from the gas 0.56 eV (77%) too low, the 5 splittings on the surface 0.29 eV (31%) too low and the 3 recombinations 0.28 eV (22%) too high. In rev-vdW-DF2, 29 differences between them of over 0.2 eV (0.87 on average) were 58% off, and 86% had the right sign. So rev-vdW-DF2 missed our pass mark (0.2 eV and 25%, with differences under 50% off and 85% right in sign). RPBE met it. Trends between faces are barely tested. No measured case had a halogen, a precursor or a large ligand, or was on Mo or a silicide.", "Against 9 binding energies of H, O and small molecules on Ru, Rh and Ir, derived from measurements, the mean absolute error was 0.33 eV (29% of the mean size) in rev-vdW-DF2, 0.49 (43%) in r²SCAN+rVV10, 0.33 (29%) in optB88-vdW and 0.29 (25%) in RPBE. In rev-vdW-DF2, all of them were too strong. RPBE's error is mostly that of NH₃ and two alkanes, which it binds too weakly or not at all. In rev-vdW-DF2, 7 differences between them of over 0.2 eV (0.61 on average) were 25% off, and 100% had the right sign. So rev-vdW-DF2 missed our pass mark (0.2 eV and 25%, with differences under 50% off and 85% right in sign). Trends between faces are barely tested. No measured case had a halogen, a precursor or a large ligand, or was on Mo or a compound."], "this_network": {"fragments": 96, "steps": {"with a saddle": 153, "with an estimated top": 2}, "layers": 19}, "how_steps_are_given": "Each functional's list is the reaction energy and the barrier (electronic, in eV), and log10 of the rate constant per second at 200, 300 and 400 °C. All are for the bare face, and count from reactants that lie apart, so crowding changes them. A rate is the constant times each reactant's coverage, and a landing's is for one site at its dose's pressure. The bonds and the prefactor are rev-vdW-DF2's, and the prefactor goes with the electronic barrier at 300 °C. The lists of fastest steps rank only scissions, chosen transfers and desorption, and not additions or most other reverse steps, which may be faster.", "cycle": {"simulation": "rev-vdW-DF2's at 50 °C", "outcome": "unlimited growth", "its last cycle's balance for each Cu atom, to two figures, without traces but with side reactions, which an endless supply of gas can make huge": "2 Cu(P(CH3)3)(acac)(g) → Cu(s) + Cu(acac)2(g) + 2 P(CH3)3(g)", "route": "One closed route along that cycle's net flows, for one unit of Cu. Others run beside it, so its net reaction needn't be the balance. On balance this route takes up no (CH3)3CNH2.", "net": {"reaction": "2 Cu(P(CH3)3)(acac)(g) → Cu(s) + Cu(acac)2(g) + 2 P(CH3)3(g)", "electronic energy, and free energy at 200, 300 and 400 °C with each gas at 1 bar, in eV": {"rev-vdW-DF2": [0.54, -0.07, -0.18, -0.28], "r²SCAN+rVV10": [0.28, -0.33, -0.44, -0.55], "optB88-vdW": [0.55, -0.06, -0.17, -0.28], "RPBE": [0.63, 0.02, -0.09, -0.19]}, "agreement": "The functionals agree on the sign at 300 °C, where they differ by up to 0.35 eV, or 159% of its mean size.", "by_other_methods": {"about": "Enthalpy at 298 K, partly from measurement. The gases and the solid's free atoms are in each method, in Gaussians, with rev-vdW-DF2's vibrations. The atoms condense by their elements' measured enthalpies of sublimation (CRC Handbook, 2000), and a compound forms from its elements in rev-vdW-DF2. It has no spin–orbit coupling, whose lowering of a heavy atom would put deposition further downhill. No rate or simulation uses it. Against the tabulated enthalpies of 12 reductions of gaseous halides and oxides by H₂, the mean absolute error was 0.46 eV (20% of the mean size) in ωB97M-V, 0.55 (23%) in ωB97M(2) and 0.35 (15%) in CCSD(T). So ωB97M-V missed our pass mark (0.5 eV and 15%). On the 26 reactions by which the slabs' methods were checked, the mean absolute error was 0.72 eV (21% of the mean size) in ωB97M-V, 0.85 (25%) in ωB97M(2) and 0.32 (9.4%) in CCSD(T). On the 3 that burn ligands, the mean absolute error was 1.68 eV (2.7% of the mean size) in ωB97M-V, 1.68 (2.7%) in ωB97M(2) and 0.32 (2.1%) in CCSD(T) (on the 1 that gave a value). No scored case had Rh or Ir.", "enthalpy_at_25_°C_eV": {"ωB97M-V": 0.35, "ωB97M(2)": 1.18}}}, "doses": [{"dose": "Cu(P(CH3)3)(acac)", "sum": "2 Cu(P(CH3)3)(acac)(g) → Cu(s) + Cu(acac)2(g) + 2 P(CH3)3(g)", "steps": [{"step": "Cu(P(CH3)3)(acac)(g) → Cu(P(CH3)3)(acac)*", "times": "2", "rev-vdW-DF2": [-1.8, 0.0, 3.7, 3.7, 3.6], "r²SCAN+rVV10": [-2.34, 0.0, 3.7, 3.7, 3.6], "optB88-vdW": [-2.01, 0.0, 3.7, 3.7, 3.6], "RPBE": [0.26, 0.26, -4.7, -4.1, -3.6]}, {"step": "Cu(P(CH3)3)(acac)* → Cu(acac)* + P(CH3)3*", "times": "2", "rev-vdW-DF2": [-0.07, 0.37, 8.0, 8.7, 9.2], "r²SCAN+rVV10": [-0.1, 0.32, 8.6, 9.2, 9.6], "optB88-vdW": [0.0, 0.39, 7.8, 8.6, 9.1], "RPBE": [-0.36, 0.61, 5.4, 6.6, 7.4], "bonds_at_the_saddle": "Cu–P 2.53 Å", "log10_prefactor": 12.0}, {"step": "Cu(acac)* → Cu* + acac*", "rev-vdW-DF2": [0.57, 0.67, 5.7, 7.0, 7.8], "r²SCAN+rVV10": [0.52, 0.65, 5.9, 7.1, 7.9], "optB88-vdW": [0.53, 0.62, 6.3, 7.4, 8.2], "RPBE": [0.96, 1.08, 1.3, 3.3, 4.7], "bonds_at_the_saddle": "Cu–O 2.54 Å", "log10_prefactor": 12.8}, {"step": "Cu(acac)* + acac* → Cu(acac)2*", "rev-vdW-DF2": [0.04, 0.14, 10.9, 11.1, 11.3], "r²SCAN+rVV10": [0.05, 0.14, 10.8, 11.1, 11.3], "optB88-vdW": [-0.02, 0.09, 11.4, 11.6, 11.7], "RPBE": [0.54, 0.54, 7.2, 8.2, 9.0], "bonds_at_the_saddle": "Cu–O 2.41 Å", "log10_prefactor": 12.4}, {"step": "Cu(acac)2* → Cu(acac)2(g)", "rev-vdW-DF2": [1.55, 1.55, 1.6, 4.4, 6.4], "r²SCAN+rVV10": [2.0, 2.0, -3.2, 0.4, 2.9], "optB88-vdW": [1.8, 1.8, -1.0, 2.2, 4.5], "RPBE": [-0.94, 0.0, 13.0, 13.1, 13.1], "log10_prefactor": 18.0}, {"step": "P(CH3)3* → P(CH3)3(g)", "times": "2", "rev-vdW-DF2": [1.46, 1.46, 1.7, 4.2, 6.0], "r²SCAN+rVV10": [1.77, 1.77, -1.5, 1.5, 3.7], "optB88-vdW": [1.51, 1.51, 1.2, 3.8, 5.6], "RPBE": [0.48, 0.48, 12.2, 12.8, 13.1], "log10_prefactor": 17.1}, {"step": "Cu* → Cu(s)", "reaction_energy_eV": {"rev-vdW-DF2": -0.81, "r²SCAN+rVV10": -0.97, "optB88-vdW": -0.76, "RPBE": -0.7}}]}]}, "competing_reactions": {"fastest_steps_of_each_reactant_and_ligand": {"Cu(P(CH3)3)(acac)*": [{"step": "Cu(P(CH3)3)(acac)* → Cu(P(CH3)3)* + acac*", "rev-vdW-DF2": [0.33, 0.37, 9.1, 9.7, 10.2], "r²SCAN+rVV10": [0.28, 0.33, 9.5, 10.1, 10.5], "optB88-vdW": [0.36, 0.37, 9.0, 9.7, 10.2], "RPBE": [0.06, 0.37, 9.0, 9.7, 10.2], "bonds_at_the_saddle": "Cu–O 2.34 Å", "log10_prefactor": 13.0}, {"step": "Cu(P(CH3)3)(acac)* → Cu(acac)* + P(CH3)3*", "values": "as above"}, {"step": "Cu(P(CH3)3)(acac)* + H* → Cu(P(CH3)3)* + Hacac*", "note": "Its top isn't a converged saddle, but is held where a learned potential's was.", "rev-vdW-DF2": [0.24, 0.9, 4.6, 6.2, 7.4], "r²SCAN+rVV10": [0.56, 1.08, 2.7, 4.6, 6.0], "optB88-vdW": [0.27, 0.95, 4.1, 5.8, 7.0], "RPBE": [-0.36, 0.87, 4.9, 6.5, 7.6], "log10_prefactor": 14.2}, {"step": "Cu(P(CH3)3)(acac)* → Cu(P(CH3)3)(acac)(g)", "rev-vdW-DF2": [1.8, 1.8, -0.5, 2.7, 4.9], "r²SCAN+rVV10": [2.34, 2.34, -6.2, -2.0, 1.0], "optB88-vdW": [2.01, 2.01, -2.7, 0.9, 3.4], "RPBE": [-0.26, 0.0, 13.0, 13.1, 13.1], "log10_prefactor": 18.6}], "(CH3)3CNH2*": [{"step": "(CH3)3CNH2* → (CH3)3CNH2(g)", "rev-vdW-DF2": [0.9, 0.9, 8.1, 9.6, 10.6], "r²SCAN+rVV10": [1.12, 1.12, 5.8, 7.7, 9.0], "optB88-vdW": [0.99, 0.99, 7.2, 8.8, 10.0], "RPBE": [-0.03, 0.0, 13.0, 13.1, 13.1], "log10_prefactor": 17.6}, {"step": "(CH3)3CNH2* → CH3C(CH2)(CH3)NH2* + H*", "rev-vdW-DF2": [0.83, 1.48, -1.8, 0.7, 2.4], "r²SCAN+rVV10": [0.67, 1.42, -1.1, 1.3, 2.9], "optB88-vdW": [0.89, 1.58, -2.8, -0.2, 1.7], "RPBE": [1.1, 1.77, -4.9, -1.9, 0.2], "bonds_at_the_saddle": "C–H 1.77 Å", "log10_prefactor": 13.7}], "acac*": [{"step": "acac* → CH3C(O)CHC(CH2)O* + H*", "rev-vdW-DF2": [0.44, 1.16, 1.4, 3.2, 4.5], "r²SCAN+rVV10": [0.18, 1.05, 2.5, 4.1, 5.3], "optB88-vdW": [0.57, 1.29, -0.1, 2.0, 3.5], "RPBE": [0.95, 1.57, -3.0, -0.4, 1.4], "bonds_at_the_saddle": "C–H 1.68 Å", "log10_prefactor": 13.4}, {"step": "acac* → CH3C(CH)O* + CH3CO*", "rev-vdW-DF2": [1.1, 1.28, -0.8, 1.4, 3.1], "r²SCAN+rVV10": [1.03, 1.26, -0.6, 1.6, 3.2], "optB88-vdW": [1.2, 1.38, -1.9, 0.6, 2.3], "RPBE": [1.09, 1.5, -3.2, -0.5, 1.4], "bonds_at_the_saddle": "C–C 2.19 Å", "log10_prefactor": 12.7}], "P(CH3)3*": [{"step": "P(CH3)3* → P(CH3)3(g)", "values": "as above"}, {"step": "P(CH3)3* → P(CH3)2* + CH3*", "rev-vdW-DF2": [0.85, 1.66, -4.4, -1.4, 0.7], "r²SCAN+rVV10": [0.63, 1.66, -4.4, -1.4, 0.8], "optB88-vdW": [0.95, 1.71, -4.9, -1.8, 0.4], "RPBE": [1.01, 1.84, -6.2, -2.9, -0.5], "bonds_at_the_saddle": "C–P 2.58 Å", "log10_prefactor": 13.3}]}, "the_precursor_alone": {"about": "One dose and purge of the precursor on the clean face at 400 °C, in rev-vdW-DF2's simulation.", "gases_given_off_less_taken_up_per_nm2": {"Cu(P(CH3)3)(acac)(g)": -88, "P(CH3)3(g)": 88, "Cu(acac)2(g)": 38, "CH2CO(g)": 6.7, "Hacac(g)": 5.1, "H2O(g)": 2.6, "CH3CCH(g)": 2.4}, "left_on_each_nm2": {"CH3C(C)O*": 2.9, "CH2CC*": 1.2, "O*": 1.1, "CH3CC*": 0.084, "CH3C(CH)O*": 0.054}, "one_of_its_routes": "Cu(P(CH3)3)(acac)(g) → 1/2 Cu(s) + 1/2 Cu(acac)2(g) + P(CH3)3(g)", "steps": [{"step": "Cu(P(CH3)3)(acac)(g) → Cu(P(CH3)3)(acac)*", "values": "as above"}, {"step": "Cu(P(CH3)3)(acac)* → Cu(acac)* + P(CH3)3*", "values": "as above"}, {"step": "Cu(acac)* → Cu* + acac*", "times": "1/2", "values": "as above"}, {"step": "Cu(acac)* + acac* → Cu(acac)2*", "times": "1/2", "values": "as above"}, {"step": "Cu(acac)2* → Cu(acac)2(g)", "times": "1/2", "values": "as above"}, {"step": "P(CH3)3* → P(CH3)3(g)", "values": "as above"}, {"step": "Cu* → Cu(s)", "times": "1/2", "values": "as above"}]}, "by_thermodynamics": {"about": "Each reactant's most favourable overall reaction by itself or with the film, whatever its rate, among the calculated solids and this network's gases, by rev-vdW-DF2's free energy at 300 °C.", "Cu(P(CH3)3)(acac)": {"reaction": "2 Cu(s) + Cu(P(CH3)3)(acac)(g) → Cu3P(s) + 3 C(s) + CO2(g) + 4 CH4(g)", "electronic energy, and free energy at 200, 300 and 400 °C with each gas at 1 bar, in eV": {"rev-vdW-DF2": [-2.34, -4.97, -5.47, -5.94], "r²SCAN+rVV10": [-2.42, -5.05, -5.55, -6.03], "optB88-vdW": [-2.23, -4.86, -5.36, -5.83], "RPBE": [-2.19, -4.82, -5.31, -5.79]}, "agreement": "The functionals agree on the sign at 300 °C, where they differ by up to 0.24 eV, or 4% of its mean size."}, "(CH3)3CNH2": {"reaction": "(CH3)3CNH2(g) → 5/4 C(s) + 1/2 N2(g) + 11/4 CH4(g)", "electronic energy, and free energy at 200, 300 and 400 °C with each gas at 1 bar, in eV": {"rev-vdW-DF2": [-0.53, -2.19, -2.48, -2.77], "r²SCAN+rVV10": [-0.49, -2.15, -2.44, -2.73], "optB88-vdW": [-0.62, -2.29, -2.58, -2.87], "RPBE": [-0.92, -2.58, -2.88, -3.17]}, "agreement": "The functionals agree on the sign at 300 °C, where they differ by up to 0.44 eV, or 17% of its mean size."}}, "decomposition_in_the_gas": {"method": "Single points in Gaussian bases in our DFT code, on PBE0-D3(BJ) structures, for the single steps that a search with the learned potential OrbMol-v2 found likeliest. Saddles have transition-state theory's rates, and bonds that break without one a ceiling, from rejoining at every collision. The rates are for 10 Pa of the vapour in 100 Pa of N2, and are forward ones alone, so less is lost where the products rejoin. Surfaces, chains and routes of several steps aren't counted, and can be far faster. Against 5 measured rates of silanes' and aluminium alkyls' eliminations at high pressure, the rates were off by a mean factor of 18.1 in ωB97M-V, 19.8 in PBE0-D3(BJ) and 86.0 in r²SCAN-D4. As free-energy barriers, in ωB97M-V, 8 differences between them of over 0.2 eV (0.68 on average) were 29% off, and 100% had the right sign. So ωB97M-V missed our pass mark (tenfold, with differences under 50% off and 85% right in sign). No transition metal's rate was checked, nor the slowing at low pressure. These rates aren't in the simulation.", "Cu(P(CH3)3)(acac)": {"fastest_at_400_°C": "Cu(P(CH3)3)(acac) → Cu(acac) + P(CH3)3", "log10 of a ceiling on the calculated channels' forward rate per second at 200, 300 and 400 °C": {"ωB97M-V": [-0.7, 2.6, 4.8], "PBE0-D3(BJ)": [-2.0, 1.4, 3.9], "r²SCAN-D4": [-4.5, -0.6, 2.1], "ωB97M(2)": [-3.0, 0.6, 3.1], "CCSD(T)": [-1.6, 1.8, 4.1]}}, "(CH3)3CNH2": {"fastest_at_400_°C": "(CH3)3CNH2 → CH3C(CH3)NH2 + CH3", "log10 of a ceiling on the calculated channels' forward rate per second at 200, 300 and 400 °C": {"ωB97M-V": [-17.9, -11.6, -7.0], "PBE0-D3(BJ)": [-16.1, -9.9, -5.6], "r²SCAN-D4": [-13.8, -7.9, -3.9], "ωB97M(2)": [-18.6, -12.3, -7.6], "CCSD(T)": [-18.3, -11.8, -7.1]}}}}, "simulated_growth": {"about": "Simulated every 25 °C. Growth is the metal's atoms a nm² in the last cycle, and counts from 0.15. It's unlimited, as in chemical vapour deposition, if it's over 30 or if a dose of the precursor by itself still deposits over a quarter as much after 200 to 1,900 s of it, on the shared steps, which lack any traps or routes that this cycle's add. That deposit may then still be changing, by tenfold or more. What one reactant deposits otherwise is named at about that share, and etching is a net loss of the metal. Such rates assume an endless supply of gas. Self-limited growth needn't be saturated, since the cycle may clear the residues that stop a reactant by itself. A window is where growth is self-limited, the metal's share of the deposit is within 9 at.% of the film's, the precursor doesn't go on depositing with its residues, and no foreign solid is named. One is named only if it's favoured at the end of every dose (in unlimited growth, of the precursor's), among the elements and the incomplete set of compounds, nearly all binary, that were calculated. The face also has to hold over one atom a nm² of each of its foreign elements, even if only in whole ligands, so a solid may be favoured within a window too. Of several, the one that gains most for each of its atoms is named, though another may be more stable. Where the cycles swing, and no solid passes that test in all of them, one that passes it in over half of them is named. All four functionals put every checked deposition from a halide, a carbonyl or RuO4 too far uphill, by about half of its enthalpy's mean size, so a lack of growth, or etching, may be false even where they agree.", "doubt": "The precursor's carbon has no sink in the model's main runs, so any that stays shuts the face, and limits the growth by assumption. A lack of deposition by the precursor alone, or a window's upper end, is therefore no sign that it's stable. In the other limit, if its carbon can also become graphite with no barrier, which may be too easy, the precursor alone first goes on depositing at 50 °C in rev-vdW-DF2. Only bare C atoms and chains become graphite, so any other fragments can jam the face, and delay that by over 100 K. Growth counts as self-limited at 200 °C in r²SCAN+rVV10; 175 °C in optB88-vdW, though it's unlimited at a lower temperature. Only thresholds tell the two apart, so it may still rise in step with the dose. Whether rev-vdW-DF2 has a window rests on which adsorbates are assumed to crowd each other.", "rev-vdW-DF2": {"°C": [100, 150, 200, 250, 300, 350, 400], "Cu in a cycle": [18000, 46, 0.0057, 0, 0.018, 0, 0], "Cu from the precursor alone, with no sink for its carbon": [19000, 2100, 0.0054, 0, 0.014, 0.017, 0], "Cu from the precursor alone, if its residues can form solids, and its carbon graphite, with no barrier": [19000, 2100, 0.0055, 0, 0.014, 0.017, 0], "still_changing_in_the_last_cycle": "100 to 175, 325, 450 to 500, 550 and 600 to 625 °C", "earlier_cycles_that_did_grow_where_the_last_doesn't,_if_ten_or_more": {"175 °C": 51, "200 °C": 15, "325 °C": 11}, "where_the_layer_swings_from_cycle_to_cycle_so_that_the_last_ones'_mean_is_given": "525 °C", "C left in broken ligands by its first dose": [0.78, 3.4, 10, 17, 17, 14, 13]}, "r²SCAN+rVV10": {"°C": [100, 150, 200, 250, 300, 350, 400], "Cu in a cycle": [1600, 14000, 0.41, 0, 0, 0.0061, 0], "Cu from the precursor alone, with no sink for its carbon": [2600, 13000, 0, 0, 0, 0.0063, 0.011], "Cu from the precursor alone, if its residues can form solids, and its carbon graphite, with no barrier": [2600, 13000, 0, 0, 0, 0.01, 0.021], "still_changing_in_the_last_cycle": "50 to 100, 150 to 200, 450 to 550 and 625 to 650 °C", "earlier_cycles_that_did_grow_where_the_last_doesn't,_if_ten_or_more": {"225 °C": 23, "250 °C": 11}, "C left in broken ligands by its first dose": [4.6, 7.6, 13, 12, 17, 17, 16]}, "optB88-vdW": {"°C": [100, 150, 200, 250, 300, 350, 400], "Cu in a cycle": [57000, 53000, 0.04, 0.025, 0.083, 0.028, 0], "Cu from the precursor alone, with no sink for its carbon": [56000, 74000, 0.02, 0.01, 0.029, 0.029, 0], "the same if its residues can form solids": [56000, 74000, 0.025, 0.017, 0.029, 0.062, 0.11], "Cu from the precursor alone, if its residues can form solids, and its carbon graphite, with no barrier": [56000, 74000, 0.025, 0.017, 0.029, 0.062, 0.12], "still_changing_in_the_last_cycle": "150 to 200, 300 to 350 and 450 to 525 °C", "earlier_cycles_that_did_grow_where_the_last_doesn't,_if_ten_or_more": {"200 °C": 49, "225 °C": 17, "300 °C": 33, "325 °C": 52, "350 °C": 29, "375 °C": 13}, "C left in broken ligands by its first dose": [0.081, 0.45, 4.9, 16, 17, 15, 12]}, "RPBE": {"°C": [100, 150, 200, 250, 300, 350, 400], "Cu in a cycle": [0, 0, 0, 0, 0, 0, 0], "Cu from the precursor alone, with no sink for its carbon": [0, 0, 0, 0, 0, 0, 0], "Cu from the precursor alone, if its residues can form solids, and its carbon graphite, with no barrier": [0, 0, 0, 0, 0, 0, 0], "C left in broken ligands by its first dose": [0, 0, 0, 0, 0, 0, 0], "at_400_°C_where_the_cycles_give_no_growth": {"left_on_each_nm2": {}, "most_limiting_step": "Cu(P(CH3)3)(acac)* → Cu(P(CH3)3)* + acac*, in the dose and purge of Cu(P(CH3)3)(acac). Its barrier on the bare face is 0.37 eV. Made ten times faster both ways, it raises the growth a few cycles later from 5.8e-06 to 4.7e-05, the most of 21 tried that pile up no residue. Over the last 20 of 200 more cycles the mean growth is 4.7e-05 with that haste, and 5.8e-06 without."}}, "rev-vdW-DF2, if every adsorbate crowds every other": {"50 to 150 °C": "unlimited growth", "175 °C": "self-limited growth", "200 to 275 °C": "no growth of Cu", "300 to 625 °C": "no growth of Cu, with solid C favoured", "650 °C": "unlimited growth, with solid C favoured"}}, "one_simulated_cycle": {"about": "Cycle 100 of rev-vdW-DF2's simulation at 50 °C, on each nm². Only the largest amounts are given.", "doses": [{"dose": "Cu(P(CH3)3)(acac)", "gases_given_off_less_taken_up": {"Cu(P(CH3)3)(acac)(g)": -3300, "P(CH3)3(g)": 3300, "Cu(acac)2(g)": 1700}, "left_after_its_purge": {"acac*": 2.2, "P(CH3)3*": 0.2, "CH3C(O)CHC(CH2)O*": 0.13}}, {"dose": "(CH3)3CNH2", "gases_given_off_less_taken_up": {"P(CH3)3(g)": 0.19}, "left_after_its_purge": {"acac*": 2.2, "CH3C(O)CHC(CH2)O*": 0.13}}]}, "simulated_window_up_to_400_°C": {"rev-vdW-DF2": "none", "r²SCAN+rVV10": "none", "optB88-vdW": "175 °C", "RPBE": "none", "agreement": "The functionals disagree on whether there is one.", "rev-vdW-DF2, if every adsorbate crowds every other": "175 °C", "what the precursor's own deposition leaves of each window if its carbon can also become graphite with no barrier": {"optB88-vdW": "175 °C"}, "self-limited growth, without the window's other conditions": {"rev-vdW-DF2": "none", "r²SCAN+rVV10": "200 °C", "optB88-vdW": "175 °C", "RPBE": "none"}}}